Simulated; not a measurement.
{"formula": "C18H54B2P2Si4", "space_group": "P-1", "property": "band gap", "method": {"name": "HSE06, without phonons or spin–orbit coupling, but for the values that name the coupling", "program": "dft", "known_error": "In our tests on crystals of molecules or rare-gas atoms, HSE06's gap was 2 to 4.6 eV narrower than our G₀W₀'s and 3.8 narrower than one measured band gap, though 0.3 above one edge of absorption."}, "notes": ["Coordinates of k are in the reciprocal axes of the conventional cell."], "values": {"band_gap_eV": 6.69, "gap_type": "indirect", "valence_top_at": "zone-boundary point k = (0, 0, 0.5)", "conduction_bottom_at": "Γ", "least_direct_gap_eV": 6.74, "least_direct_gap_at": "Γ", "band_gap_with_spin_orbit_eV": 6.69}, "structure": {"cell": {"a": 6.477, "b": 8.566, "c": 12.975, "alpha": 82.28, "beta": 84.52, "gamma": 78.19}, "sites": [["Si", "2i", 0.1241, 0.4683, 0.1639], ["Si", "2i", 0.2855, 0.0853, 0.2003], ["B", "2i", 0.3857, 0.752, 0.6426], ["C", "2i", 0.0214, 0.4257, 0.0411], ["C", "2i", 0.0775, 0.0231, 0.1335], ["C", "2i", 0.083, 0.3727, 0.7785], ["C", "2i", 0.171, 0.2784, 0.2609], ["C", "2i", 0.1989, 0.1733, 0.4818], ["C", "2i", 0.2327, 0.4934, 0.4118], ["C", "2i", 0.3738, 0.5469, 0.1275], ["C", "2i", 0.3691, 0.9106, 0.301], ["C", "2i", 0.483, 0.8842, 0.8926], ["P", "2i", 0.3117, 0.2928, 0.3729], ["H", "2i", 0.0158, 0.2968, 0.7351], ["H", "2i", 0.0572, 0.9921, 0.8113], ["H", "2i", 0.0103, 0.2662, 0.2925], ["H", "2i", 0.0184, 0.1052, 0.0665], ["H", "2i", 0.0265, 0.2007, 0.4823], ["H", "2i", 0.0616, 0.5321, 0.4175], ["H", "2i", 0.1235, 0.6219, 0.9371], ["H", "2i", 0.1347, 0.3293, 0.0076], ["H", "2i", 0.143, 0.9064, 0.1062], ["H", "2i", 0.1682, 0.2932, 0.8404], ["H", "2i", 0.199, 0.4268, 0.7266], ["H", "2i", 0.2473, 0.2027, 0.554], ["H", "2i", 0.2547, 0.0452, 0.478], ["H", "2i", 0.2334, 0.8799, 0.3506], ["H", "2i", 0.2935, 0.4917, 0.4877], ["H", "2i", 0.3025, 0.5793, 0.357], ["H", "2i", 0.3426, 0.6552, 0.0718], ["H", "2i", 0.3164, 0.8873, 0.6629], ["H", "2i", 0.3344, 0.7297, 0.5587], ["H", "2i", 0.3409, 0.652, 0.7121], ["H", "2i", 0.3761, 0.8273, 0.857], ["H", "2i", 0.4394, 0.5778, 0.1947], ["H", "2i", 0.3934, 0.9988, 0.9148], ["H", "2i", 0.44, 0.8071, 0.2597], ["H", "2i", 0.4673, 0.1912, 0.0358], ["H", "2i", 0.496, 0.4593, 0.0914], ["H", "2i", 0.4861, 0.9291, 0.3507]], "relaxed_in": "r²SCAN+rVV10", "starting_structure": "a measured one from the Crystallography Open Database"}, "ground_state": {"method": "r²SCAN+rVV10", "program": "dft", "energy_above_hull_meV_per_atom": 65, "band_gap_eV": 5.77, "magnetic_order": "none"}, "notes_on_the_results": {"notes": ["At their nearest, the two edges' k-points lie 0.24 Å⁻¹ apart.", "Spin–orbit coupling doesn't change the gap in r²SCAN on this structure, and so is taken not to change HSE06's.", "The remaining notes are on the crystal's structure and ground state.", "Its volume ends 7% smaller than in the measured structure from which it began. The calculation leaves out thermal and zero-point expansion."]}, "run_times": {"this_property": ["HSE06 single point with band energies (80 atoms, 12 k-points, bands at 8 k-points): 56 s on 32 vCPUs (Intel Xeon).", "r²SCAN single point, 2 runs (80 atoms): 6 s (18 k-points) and 16 s (72 k-points) on 16 vCPUs (AMD EPYC).", "r²SCAN single point with band energies, 3 runs (80 atoms, 18 k-points): from 8 s (bands at 15 k-points) to 19 s (bands at 71 k-points) on 16 vCPUs (AMD EPYC), summing to 43 s.", "r²SCAN+SOC single point with band energies (80 atoms, 18 k-points, with a search for the band edges over many further k-points): 25 s on 16 vCPUs (AMD EPYC).", "Together these used 54 vCPU-minutes.", "Of these, the runs added for a study of the band edges with spin–orbit coupling (methods run: r²SCAN, r²SCAN+SOC) used 24 vCPU-minutes.", "A calculation may also rest on runs that weren't added for it."]}}